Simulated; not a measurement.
{"formula": "KGaPH", "space_group": "P3m1", "property": "phonon spectrum", "method": {"name": "harmonic phonons by finite displacements in r²SCAN", "program": "The DFT code for the forces and phonopy 4.13 for the interpolation, with our own scripts for the force constants and sums", "known_error": "In our tests of r²SCAN on insulators without moments, the highest optical frequency at Γ, without any longitudinal shift, was typically 1.3% from the measured one (91 crystals) and the entropy at 298 K 1.2% (62), with nine in ten within about 6 and 4%, but one soft polar mode was 30% too low."}, "notes": ["The force constants are from frozen waves at 8 distinct wavevectors, on a superlattice that is at least 11 Å across.", "The LO–TO splitting is from Born charges and ε∞ found by perturbation theory with r²SCAN.", "The optical frequencies at Γ are without the shift of the longitudinal modes.", "The sums over the modes are given whether or not the crystal survives to each temperature, and leave out anharmonicity and thermal expansion.", "An instability between the calculated wavevectors could be missed, as could a weak one to a uniform strain.", "The Debye temperature is that of a Debye spectrum with the same mean frequency, and can lie far from the usual one, which rests on the sound waves.", "The dispersion's lines are in the reciprocal axes of the conventional cell, and run from Γ up to the wave that doubles the primitive cell. A point with * is interpolated, which is least sure for the lowest branches, and can make a real mode imaginary. At ζ = 0 the longitudinal modes have their shift for that direction.", "The remaining notes are on the crystal's structure and ground state.", "The gap in r²SCAN is typically 20 to 30% too narrow, by our tests."], "structure": {"cell": {"a": 3.924, "c": 5.964}, "sites": [["K", "1a", 0, 0, 0], ["Ga", "1b", "1/3", "2/3", 0.4728], ["P", "1c", "2/3", "1/3", 0.6003], ["H", "1b", "1/3", "2/3", 0.1992]], "relaxed_in": "r²SCAN", "starting_structure": "a calculated one, made by putting other elements into a structure from the Materials Project or the Crystallography Open Database and relaxing it with the learned potential PET-OMat"}, "values": {"has_imaginary_modes": false, "highest_frequency_cm-1": 1700, "optical_frequencies_at_gamma_cm-1": [111, 111, 137, 275, 332, 332, 762, 762, 1619], "highest_longitudinal_frequency_at_gamma_cm-1": 1699, "frequencies_at_zone_boundary_cm-1": {"L": [60, 68, 122, 127, 161, 168, 256, 324, 351, 763, 787, 1594], "A": [61, 61, 84, 96, 96, 142, 288, 332, 332, 765, 765, 1700], "M": [86, 94, 114, 121, 130, 186, 257, 323, 353, 763, 802, 1600]}, "dispersion_cm-1": {"(ζ, 0, 0)": {"ζ = 0": [0, 0, 0, 111, 114, 137, 275, 332, 371, 762, 802, 1619], "ζ = 1/8*": [34, 41, 73, 112, 119, 134, 269, 330, 369, 762, 806, 1616], "ζ = 1/4": [66, 71, 111, 115, 132, 144, 257, 326, 364, 762, 809, 1610], "ζ = 3/8*": [87, 88, 106, 116, 138, 176, 254, 323, 357, 763, 805, 1603], "ζ = 1/2": [86, 94, 114, 121, 130, 186, 257, 323, 353, 763, 802, 1600]}, "(ζ, ζ, 0)": {"ζ = 0": [0, 0, 0, 111, 114, 137, 275, 332, 371, 762, 802, 1619], "ζ = 1/6*": [54, 100, 105, 131, 134, 144, 253, 329, 359, 764, 806, 1607], "ζ = 1/4": [66, 85, 119, 142, 148, 172, 246, 327, 354, 764, 797, 1598], "ζ = 1/3*": [66, 79, 116, 148, 158, 178, 242, 325, 355, 762, 794, 1593], "ζ = 1/2": [86, 94, 114, 121, 130, 186, 257, 323, 353, 763, 802, 1600]}, "(0, 0, ζ)": {"ζ = 0": [0, 0, 0, 111, 111, 171, 286, 332, 332, 762, 762, 1699], "ζ = 1/8*": [20, 20, 27, 110, 110, 168, 287, 332, 332, 762, 762, 1699], "ζ = 1/4*": [39, 39, 53, 105, 105, 159, 287, 332, 332, 764, 764, 1700], "ζ = 3/8*": [54, 54, 74, 99, 99, 148, 288, 332, 332, 765, 765, 1700], "ζ = 1/2": [61, 61, 84, 96, 96, 142, 288, 332, 332, 765, 765, 1700]}}, "density_of_states": {"bin_width_cm-1": 100, "percent_of_modes": [19, 31, 8, 17, 0, 0, 0, 15, 2, 0, 0, 0, 0, 0, 0, 3, 5]}, "mean_frequency_cm-1": 399, "mean_frequency_by_element_cm-1": {"K": 115, "Ga": 166, "P": 269, "H": 1044}, "debye_temperature_of_the_mean_frequency_K": 765, "widest_gap_cm-1": 777, "branch_groups": [{"branches": 6, "range_cm-1": [0, 186], "kinetic_energy_percent": {"K": 50, "Ga": 37, "P": 13}}, {"branches": 1, "range_cm-1": [239, 288], "kinetic_energy_percent": {"P": 58, "Ga": 41}}, {"branches": 2, "range_cm-1": [323, 371], "kinetic_energy_percent": {"P": 82, "Ga": 17}}, {"branches": 2, "range_cm-1": [762, 809], "kinetic_energy_percent": {"H": 98}}, {"branches": 1, "range_cm-1": [1586, 1700], "kinetic_energy_percent": {"H": 99}}], "zero_point_energy_meV_per_atom": 74.1, "vibrational_free_energy_meV_per_atom": {"50 K": 74, "100 K": 71, "200 K": 56, "298 K": 33, "600 K": -72, "1000 K": -264}, "vibrational_entropy_J_per_K_mol_atoms": {"50 K": 3.0, "100 K": 9.0, "200 K": 18.7, "298 K": 25.7, "600 K": 40.1, "1000 K": 51.9}, "isochoric_heat_capacity_J_per_K_mol_atoms": {"50 K": 5.9, "100 K": 11.5, "200 K": 16.4, "298 K": 18.8, "600 K": 22.2, "1000 K": 23.7}, "isochoric_specific_heat_at_298_K_J_per_g_K": 0.534, "mean_on_site_force_constant_N_per_m": {"K": 37, "Ga": 174, "P": 153, "H": 74}, "rms_displacement_along_one_axis_at_298_K_Å": {"K": 0.147, "Ga": 0.101, "P": 0.106, "H": 0.178}, "rms_displacement_along_one_axis_at_0_K_Å": {"K": 0.066, "Ga": 0.045, "P": 0.053, "H": 0.141}, "rms_displacement_by_axis_at_298_K_Å": {"K": {"c": 0.164, "perpendicular to c": 0.137}, "Ga": {"c": 0.11, "perpendicular to c": 0.096}, "P": {"c": 0.136, "perpendicular to c": 0.087}, "H": {"c": 0.144, "perpendicular to c": 0.193}}}, "ground_state": {"method": "r²SCAN", "program": "dft", "energy_above_hull_meV_per_atom": 0, "magnetic_order": "none"}, "notes_on_the_results": {"notes": ["The zone's boundary is listed only where a wave doubles the cell. The softest mode there has 60% of its kinetic energy on K, 21% on Ga and 18% on P, and moves the atoms mostly along c. K moves furthest."]}, "run_times": {"this_property": ["r²SCAN single point, 29 runs: from 5 s (4 atoms, 384 k-points) to 12 s (8 atoms, 192 k-points) on 4 vCPUs (AMD EPYC), summing to 5.0 min.", "r²SCAN single point, 28 runs (16 atoms, 96 k-points): 6 to 20 s each on 16 vCPUs, summing to 5.8 min.", "r²SCAN DFPT permittivity and Born charges with their ground state (4 atoms, 240 k-points, 756-point k-mesh for the density and further k-points of its own for the field's response): 25 s on 4 vCPUs (AMD EPYC).", "phonopy, phonon spectrum and thermal properties from given force constants (4 atoms): 3 s on 4 vCPUs (Intel Xeon).", "phonopy, phonon density of states from given force constants (4 atoms): 1 s on 4 vCPUs (Intel Xeon).", "phonopy, phonon dispersion from given force constants (4 atoms): 1 s on 4 vCPUs (Intel Xeon).", "Together these used 1.9 vCPU-hours."]}}